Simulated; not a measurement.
{"formula": "BaI2·2H2O", "space_group": "C2/c", "property": "band gap", "method": {"name": "HSE06, without phonons or spin–orbit coupling, but for the values that name the coupling", "program": "dft"}, "notes": ["HSE06's band edges were sought on its k-mesh, at points where the ground state's bands lie at or near their edges, and where its own levels pointed to a narrower gap. So a place that symmetry doesn't fix is usually taken from those bands, and is only rough.", "The change that spin–orbit coupling makes to the gap is from HSE06 made self-consistent with it.", "Coordinates of k are in the reciprocal axes of the conventional cell."], "structure": {"cell": {"a": 11.163, "b": 7.622, "c": 8.667, "beta": 112.94}, "sites": [["Ba", "4e", 0, 0.0969, 0.25], ["O", "8f", 0.0061, 0.2178, 0.9424], ["H", "8f", 0.0684, 0.2913, 0.6219], ["H", "8f", 0.0811, 0.2908, 0.9543], ["I", "8f", 0.2107, 0.4804, 0.3494]], "relaxed_in": "r²SCAN", "starting_structure": "a calculated one from the Materials Project"}, "values": {"band_gap_eV": 4.81, "gap_type": "indirect, but nearly direct", "valence_top_at": "near k = (0.67, 0, 0)", "conduction_bottom_at": "Γ", "least_direct_gap_eV": 4.84, "least_direct_gap_at": "Γ", "band_gap_with_spin_orbit_eV": 4.57, "gap_type_with_spin_orbit": "direct, or nearly so", "least_direct_gap_with_spin_orbit_eV": 4.57}, "ground_state": {"method": "r²SCAN", "program": "dft", "energy_above_hull_meV_per_atom": 0, "band_gap_eV": 4.45, "band_gap_with_spin_orbit_eV": 4.22, "magnetic_order": "none"}, "notes_on_the_results": {"on_the_method": {"known_error": "In our tests on crystals other than halides to which it gave 4 to 6 eV, HSE06 missed 14 measured band gaps by 0.4 eV on average, nearly always too narrow, and 28 edges of absorption by as much, either way."}}, "run_times": {"this_property": ["HSE06 single point with band energies, 2 runs (18 atoms): 14 s (12 k-points, bands at 2 k-points) and 21 s (18 k-points, bands at 6 k-points) on 16 vCPUs (AMD EPYC).", "HSE06+SOC single point with band energies (18 atoms, 12 k-points, bands at 2 k-points): 1.9 min on 16 vCPUs (AMD EPYC).", "Together these used 39 vCPU-minutes."]}}